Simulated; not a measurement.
{"formula": "SrBe2MnF8", "space_group": "C2/m", "property": "refractive index and optical absorption", "method": {"name": "r²SCAN+U by independent particles, moved to HSE06's gap, without excitons, local fields, phonons or spin–orbit coupling", "program": "dft", "known_error": "We have no test on magnets, and in our tests on 54 other crystals with direct gaps over 1.2 eV, it missed the refractive index measured below the gap by 3% on average."}, "notes": ["In a magnet one shift for all transitions is crude, and those within an ion's own shell, which colour many such crystals, are missing.", "The onsets share the error of HSE06's gap. We have no test on such salts of divalent manganese, and in our tests on ten ionic halides without moments, to which it gave 4 to 6 eV, HSE06 was 1.1 to 2.6 eV narrower than the measured band gap.", "The remaining notes are on the crystal's structure and ground state.", "In our tests on five chlorides and bromides, the gap in r²SCAN with a U was up to 1.5 eV too narrow. We have tested no fluoride, whose gap may be several eV too narrow.", "r²SCAN+U can choose the wrong magnetic order, or give one to a crystal that really has none."], "caution": "The crystal's structure or ground state is in some doubt; see the notes after the results.", "structure": {"cell": {"a": 7.869, "b": 5.317, "c": 7.508, "beta": 93.35}, "sites": [["Sr", "2a", 0, 0, 0], ["Be", "4i", 0.3779, 0, 0.7302], ["Mn", "2c", 0, 0, 0.5], ["F", "4i", 0.2558, 0, 0.5658], ["F", "4i", 0.3, 0, 0.9153], ["F", "8j", 0.0114, 0.2566, 0.276]], "relaxed_in": "r²SCAN+U (U = 1.7 eV on Mn)", "starting_structure": "a calculated one from the Alexandria database"}, "values": {"refractive_index_at_long_wavelengths": 1.4, "electronic_permittivity": 1.96, "refractive_index_at_589_nm": 1.41, "refractive_index_at_589_nm_by_polarisation": {"along b": 1.4, "perpendicular to the bc plane": 1.4, "along c": 1.42}, "birefringence_at_long_wavelengths": 0.017, "birefringence_at_589_nm": 0.017, "abbe_number": 110, "onset_of_direct_absorption_at_1_per_μm_eV": 8.25, "onset_above_band_gap_eV": 2.31, "onset_of_direct_absorption_at_10_per_μm_eV": 9.75, "direct_absorption_at_589_nm_per_μm": 0, "efficiency_of_an_ideal_solar_cell_0.5_μm_thick_by_direct_absorption_percent": 0.0}, "ground_state": {"method": "r²SCAN+U", "program": "dft", "energy_above_hull_meV_per_atom": 38, "magnetic_order": "ferromagnetic", "kind_of_order_is_decided_in_this_method": false}, "notes_on_the_results": {"notes": ["Every transition is moved up by 1.18 eV, which makes the least direct gap 6.04 eV, as in HSE06. The band gap in HSE06 is 5.94 eV, and without phonons nothing is absorbed between the two.", "The transition across r²SCAN+U's least direct gap, at Γ, is forbidden or nearly so: its Kane energy 2|p|²/m is under 0.01 eV. No transition at that point up to 3.0 eV higher has a mean Kane energy of 1 eV.", "Direct absorption that is under 1 per μm, but can still matter in a thick piece, begins at the least direct gap of 6.04 eV.", "Some polarisation reaches 1 per μm at 7.86 eV, and at 9.26 eV all of them do, a spread of 1.40 eV. The first polarisation lies perpendicular to the ab plane and the last along a, 88° apart. In between, the strongest absorption falls back to 1.4 per μm, at 8.52 eV.", "Up to 13 eV, the mean ε₂, smoothed by 0.1 eV, has a peak of 1.4 at 12.0 eV.", "The remaining notes are on the crystal's structure and ground state.", "The magnetic order is undecided, since the lowest states are too close to rank with confidence.", "The gap depends on the order: in r²SCAN+U and on the same k-points, another state, with opposed spins and no net moment, has a gap that is 0.15 eV wider."]}, "run_times": {"this_property": ["HSE06 single point (12 atoms, 32 k-points, spin-polarised): 18 s on 16 vCPUs (Intel Xeon).", "r²SCAN+U single point with independent-particle optics (12 atoms, 256 k-points, 90 bands, k·p interpolation between the k-points, spin-polarised): 33 s on 16 vCPUs (AMD EPYC).", "r²SCAN+U single point with independent-particle optics (12 atoms, 256 k-points, 1 k-point for the optics, 33 empty bands, spin-polarised): 43 s on 16 vCPUs (Intel Xeon).", "Together these used 25 vCPU-minutes."]}}